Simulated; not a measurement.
{"formula": "C11H9F2NO3", "space_group": "P2_1", "property": "relaxed structure and formation energy", "method": {"name": "r²SCAN+rVV10", "program": "dft", "known_error": "On molecular and organic crystals with hydrogen in our tests, none with a Hubbard U, it put 14 formation energies 0.1 eV per atom below their measured enthalpies, and made volumes 5% too small, on average. Its competing phases and elements may have used any of our builds. Put on one zero, their energies agreed within 0.13 meV per atom in nine of ten, but about one magnetic run in fifty ended in another state."}, "notes": ["The hull is built from a list of measured and predicted phases of these elements, in the same method. Most of those were relaxed by a learned potential and then loosely by DFT, which in a few left the potential's cell as it was.", "The formation energy leaves out zero-point energy, which matters with so much hydrogen.", "The cohesive energy is relative to free atoms, and not to free molecules.", "An organic compound can lie far above the hull and still keep, since its bonds change only over high barriers.", "The groups are judged by their atoms' distances, and leave out bonds to metals.", "A label such as C1 counts that element's sites, in the structure's order.", "The formation energy is relative to graphite, H₂ molecules, O₂ molecules, N₂ molecules and F₂ molecules.", "Our list of phases has no other structure of this formula, so none was compared.", "In a crystal of molecules, the gap in r²SCAN+rVV10 was typically 35 to 45% narrower than by G₀W₀ in our tests."], "structure": {"cell": {"a": 6.857, "b": 10.388, "c": 7.023, "beta": 100.4}, "sites": [["C", "2a", 0.0492, 0, 0.1679], ["C", "2a", 0.09, 0.0752, 0.0164], ["C", "2a", 0.1354, 0.8794, 0.2067], ["C", "2a", 0.2178, 0.0279, 0.9022], ["C", "2a", 0.263, 0.8363, 0.0892], ["C", "2a", 0.2855, 0.3267, 0.3248], ["C", "2a", 0.2817, 0.4308, 0.4766], ["C", "2a", 0.3068, 0.9078, 0.9348], ["C", "2a", 0.3506, 0.3821, 0.1429], ["C", "2a", 0.3799, 0.7654, 0.6848], ["C", "2a", 0.4411, 0.2237, 0.396], ["H", "2a", 0.0207, 0.1679, 0.9832], ["H", "2a", 0.0546, 0.5354, 0.7456], ["H", "2a", 0.1051, 0.8201, 0.3249], ["H", "2a", 0.1349, 0.288, 0.2897], ["H", "2a", 0.1875, 0.6035, 0.503], ["H", "2a", 0.2846, 0.3313, 0.0105], ["H", "2a", 0.3197, 0.4844, 0.1228], ["H", "2a", 0.3975, 0.1282, 0.3376], ["H", "2a", 0.4754, 0.2167, 0.5532], ["O", "2a", 0.1761, 0.5319, 0.4037], ["O", "2a", 0.2087, 0.7229, 0.6429], ["O", "2a", 0.3633, 0.4221, 0.6448], ["N", "2a", 0.4347, 0.8589, 0.8165], ["F", "2a", 0.2569, 0.0978, 0.7534], ["F", "2a", 0.3489, 0.7202, 0.12]], "relaxed_in": "r²SCAN+rVV10", "before_relaxation": {"source": "a measured one from the Crystallography Open Database", "space_group": "P2_1", "cell": {"a": 6.999, "b": 10.611, "c": 7.08, "beta": 99.16}, "sites": [["C", "2a", 0.0489, 0, 0.1592], ["C", "2a", 0.089, 0.0697, 0.005], ["C", "2a", 0.1326, 0.8835, 0.2034], ["C", "2a", 0.2171, 0.0196, 0.8953], ["C", "2a", 0.2597, 0.8381, 0.0894], ["C", "2a", 0.2884, 0.3266, 0.3239], ["C", "2a", 0.2877, 0.429, 0.4743], ["C", "2a", 0.3038, 0.9037, 0.9326], ["C", "2a", 0.3564, 0.3802, 0.1438], ["C", "2a", 0.385, 0.7628, 0.6873], ["C", "2a", 0.4358, 0.2229, 0.3911], ["H", "2a", 0.0304, 0.1495, 0.9755], ["H", "2a", 0.0384, 0.533, 0.7634], ["H", "2a", 0.1036, 0.8362, 0.3091], ["H", "2a", 0.1561, 0.2894, 0.29], ["H", "2a", 0.2001, 0.5862, 0.4872], ["H", "2a", 0.2936, 0.3363, 0.0268], ["H", "2a", 0.3299, 0.4717, 0.1304], ["H", "2a", 0.3891, 0.1399, 0.3392], ["H", "2a", 0.4617, 0.218, 0.5325], ["O", "2a", 0.1826, 0.5272, 0.4073], ["O", "2a", 0.2192, 0.7204, 0.643], ["O", "2a", 0.3724, 0.4215, 0.6364], ["N", "2a", 0.4342, 0.8546, 0.8178], ["F", "2a", 0.2577, 0.0849, 0.7431], ["F", "2a", 0.343, 0.7247, 0.1259]]}}, "values": {"formation_energy_eV_per_atom": -0.435, "energy_above_hull_meV_per_atom": 256, "cohesive_energy_eV_per_atom": 5.09, "band_gap_eV": 4.74, "gap_is_direct": false, "least_direct_gap_eV": 4.75, "density_g_per_cm3": 1.63, "volume_Å3_per_atom": 9.46, "magnetic_order": "none", "covalent_groups_of_non_metals_per_formula_unit": {"C11H9F2NO3": 1}, "dimensions_of_bonding": 0, "is_polar": true, "nearest_neighbours_Å": {"H–O": 1.01, "C–H": 1.08, "C–O": 1.22, "C–F": 1.34, "C–N": 1.35, "C–C": 1.38}, "neighbours": {"C1, C2 and C3": "1 H at 1.08 Å and 2 C at 1.38 to 1.39 Å (C–C–C 118 to 121°)", "C4 and C5": "1 F at 1.34 Å and 2 C at 1.38 to 1.39 Å", "C6": "1 H at 1.09 Å and 3 C (1 at 1.52, 1 at 1.53 and 1 at 1.54 Å)", "C7": "2 O at 1.22 and 1.32 Å (124° apart) and 1 C at 1.52 Å", "C8": "2 C at 1.39 Å and 1 N at 1.41 Å", "C9": "2 H at 1.09 Å (109° apart), 1 N at 1.47 Å and 1 C at 1.54 Å (N–C–C 102°)", "C10": "1 O at 1.24 Å, 1 N at 1.35 Å and 1 C at 1.51 Å", "C11": "2 H at 1.09 Å (108° apart) and 2 C at 1.51 and 1.53 Å (C–C–C 104°)", "H1, H2, H3, H4, H6, H7, H8 and H9": "1 C at 1.08 to 1.09 Å", "H5": "1 O at 1.01 Å, facing 1 O at 1.57 Å (O–H···O 175°)", "O1": "1 H at 1.01 Å and 1 C at 1.32 Å", "O2 and O3": "1 C at 1.22 to 1.24 Å", "N": "3 C (1 at 1.35, 1 at 1.41 and 1 at 1.47 Å)", "F1 and F2": "1 C at 1.34 Å"}, "lowest_mixture_of_other_formulas": [{"formula": "C", "share_of_atoms": 0.404}, {"formula": "(H3O)F", "space_group": "Pnma", "share_of_atoms": 0.192, "formation_energy_eV_per_atom": -1.363, "structure_is_from": "the Materials Project"}, {"formula": "NH4HCO3", "space_group": "Pccn", "share_of_atoms": 0.192, "formation_energy_eV_per_atom": -0.965, "structure_is_from": "the Materials Project"}, {"formula": "NH4HF2", "space_group": "Pmna", "share_of_atoms": 0.154, "formation_energy_eV_per_atom": -1.183, "structure_is_from": "the Materials Project"}, {"formula": "H2O", "space_group": "R-3", "share_of_atoms": 0.058, "formation_energy_eV_per_atom": -1.067, "structure_is_from": "the Materials Project"}], "energy_above_that_mixture_meV_per_atom": 256}, "measured": ["Measured at 150 K: a = 6.999 Å, b = 10.611 Å, c = 7.080 Å and β = 99.16° (Xi et al., The Journal of organic chemistry, 2018; COD 4035286). The relaxed volume is 5.2% smaller. In the measured cell, the relaxed fractional coordinates put every atom but H within 0.14 Å of its measured place, and every H within 0.23 Å. A measured place of H is often rough, above all where it was found with X-rays, which hardly see H and put it too near the atom that it is bonded to."], "notes_on_the_results": {"notes": ["DFT reaches this structure both by itself and after a learned potential has taken the relaxation's first steps. No distortion of lower symmetry was looked for, except any that an order of spins or orbitals brings, so the crystal may be unstable against one.", "Its volume ends 5% smaller than in the measured structure from which it began. The calculation leaves out thermal and zero-point expansion.", "The strongest bonds, judged by their lengths, form separate C₁₁H₉O₃NF₂ groups, and the shortest contact between those is H–O at 1.57 Å. Between atoms other than H it is O–O at 2.58 Å.", "No moments survive from a start with parallel spins.", "The band gap is indirect, from a point near k = (0.3, 0, −0.3) to the zone-boundary point k = (0, 0, 0.5). The least direct gap lies at the zone-boundary point k = (0, 0, 0.5). Here k is in the reciprocal axes of the conventional cell."]}, "run_times": {"relaxation_and_ground_state": ["The learned potential PET-MAD, first guess at the structure, which DFT may not use (52 atoms): 38 s on 4 vCPUs (AMD EPYC).", "r²SCAN+rVV10 single point, 2 runs (52 atoms, 24 k-points, spin-polarised): 16 to 17 s each on 16 vCPUs (AMD EPYC).", "r²SCAN+rVV10 relaxation, 4 runs (52 atoms): from 12 s (12 k-points, 3 steps) to 44 s (24 k-points, 15 steps) on 16 vCPUs, summing to 1.8 min.", "r²SCAN+rVV10 single point with band energies, 3 runs (52 atoms, 24 k-points): from 10 s (bands at 11 k-points) to 28 s (bands at 70 k-points) on 16 vCPUs (AMD EPYC), summing to 58 s.", "Together these used 55 vCPU-minutes."]}}